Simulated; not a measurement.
{"formula": "ZnZrN2", "space_group": "P3m1", "property": "point defect", "of": {"defect": "Al on Zr's site"}, "method": {"name": "r²SCAN supercell at one k-point, searched from several starting structures in PBEsol, corrected for its size, and set against HSE06's band edges", "program": "VASP 6.6.1, with our DFT code for the band edges and the permittivity, and pydefect 0.10.1 for the correction", "known_error": "Twenty-four acceptors' levels were 0.26 eV from measured ones on average, and mostly too deep; formation energies were 0.5 eV off for Schottky and Frenkel pairs, nearly all in halides, and a like calculation of neutral oxygen vacancies was 0.8 eV off."}, "notes": ["Charges from +1 to −1 were calculated, in a supercell of 72 atoms whose images lie 9.8 Å apart. There, at one mean-value k-point, away from Γ, VASP relaxed nine defect structures with PBEsol, and then, with r²SCAN, the best at each charge that the defect held. A relaxation stops, often at its first step in the second functional, once it is predicted to gain under 4 meV more in the first or 8 meV in the second, and that gain is counted. One that runs out of steps may have up to 50 meV left. The size correction (after Kumagai and Oba) uses a static permittivity of 14 to 48 by axis.", "The remaining notes are on the crystal's structure and ground state.", "The gap in r²SCAN is typically 20 to 30% too narrow, by our tests."], "caution": "Some of these results are doubtful; see the notes after them.", "values": {"host_band_gap_eV": 3.21, "stable_charges": [0, -1], "transition_levels": [{"charges": "0/-1", "above_valence_band_eV": 0.01, "below_conduction_band_eV": 3.2, "kind": "shallow acceptor"}], "formation_energy_with_fermi_level_at_valence_band_top_eV": {"+1": 3.88, "0": 3.19, "-1": 3.2}, "formation_energy_with_fermi_level_in_mid_gap_eV": 1.59, "growth_for_these_energies": {"chemical_potentials_from_elements_at_0_K_eV": {"Al": -2.85, "Zr": -3.66}, "in_equilibrium_with": ["elemental Zn", "solid Zr₃N₄ from the Materials Project", "solid AlN from the Materials Project"]}}, "structure": {"cell": {"a": 3.279, "c": 5.274}, "sites": [["Zn", "1a", 0, 0, 0], ["Zr", "1b", "1/3", "2/3", 0.4479], ["N", "1a", 0, 0, 0.6332], ["N", "1c", "2/3", "1/3", 0.1898]], "relaxed_in": "r²SCAN", "starting_structure": "a calculated one from the Materials Project"}, "ground_state": {"method": "r²SCAN", "program": "our DFT code", "energy_above_hull_meV_per_atom": 0, "magnetic_order": "none"}, "notes_on_the_results": {"notes": ["Aligned by the mean electrostatic potential, HSE06's valence-band top lies 0.52 eV below r²SCAN's, and its conduction-band bottom 0.21 eV above r²SCAN's, whose gap is 2.48 eV with the supercell's settings. Unless it is said below, a deep level stays put while those edges move, so its depth changes by that edge's shift.", "The level (0/−1) is shallow: no deeper state of its hole was found by a search that began in PBEsol, and a hydrogen-like model with a calculated band mass of 0.65 free-electron masses binds it by under 0.01 eV. No positive state was found to be stable in the gap (though the crossing (+1/−1) lies only 0.34 eV inside the valence band).", "At a charge of −1, it has 4 N at 1.90 to 2.52 Å, where Zr had 6 N at 2.13 to 2.33 Å (of which 2 N are now 2.55 Å away), and lies 0.3 Å off the site.", "At a charge of +1 it or the atoms near it can rearrange, but the best such structure that was found misses being stable by 0.69 eV where it comes nearest: it has 5 N at 1.89 to 2.06 Å, where Zr had 6 N at 2.13 to 2.33 Å (of which 1 N is now 2.78 Å away), and lies 0.4 Å off the site, and 2 N atoms have moved 0.8 to 0.9 Å off their sites, and two N have formed a bond of 1.60 Å.", "By these energies the crystal can't form from N₂ at 1000 K and 1 bar (−1.03 eV for N), so the growth that needs the least of that gas is taken, whether or not it is the best.", "With the Fermi level less than 0.01 eV below the conduction-band bottom its energy is below zero, so it would form until it had pushed the Fermi level back.", "Only the nearest neighbours are listed, so longer bonds may be left out. HSE06 often makes so wide a gap too narrow, by a few tenths of an eV or, in the widest, by over 2 eV, so levels may lie further from one edge or both than is given, and one just inside the true gap may be missed. The edges' error also passes into the formation energies of charged states, and of those with a shallow or localised carrier."]}, "run_times": {"this_property": ["Our DFT code, r²SCAN single point (4 atoms, 240 k-points): 5 s on 4 vCPUs (AMD EPYC).", "Our DFT code, HSE06 single point with band energies, 2 runs (4 atoms, 240 k-points): 15 s (bands at 1 k-point) and 16 s (bands at 2 k-points) on 16 vCPUs (AMD EPYC).", "Our DFT code, r²SCAN single point with band energies (4 atoms, 450 k-points, bands at 4 k-points): 5 s on 4 vCPUs (AMD EPYC).", "Our DFT code, r²SCAN DFPT Γ-point phonons, permittivity and Born charges with their ground state (4 atoms, 240 k-points, further k-points of its own for the field's response): 20 s on 4 vCPUs (AMD EPYC).", "pydefect, finite-size charge corrections, 11 runs: 2 to 4 s each on 4 vCPUs (AMD EPYC), summing to 31 s.", "Its runs, timed or not, include those on the perfect crystal, and any on an element, but not those behind its hull of competing phases."]}}